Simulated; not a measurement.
{"what": "Modifying a surface, as before an etch: O replaced by 2 Cl, on a rearranged form of bare anatase TiO₂(001)", "coverage": "1 exchange in the cell, which is 0.8 per nm², or 1/9 for each (1×1) cell of the unreconstructed face", "series": "The coverage changes, through 1, 2, 4, 7 and 9 in the cell.", "method": "Plane-wave PAW DFT in our DFT code, with a smooth cutoff centred on 570 eV, a Γ-centred 2×2 mesh, a dipole correction, and Gaussian smearing of 0.02 eV, extrapolated to zero. Slabs and gases were relaxed in r²SCAN+rVV10. RPBE, rev-vdW-DF2 and HSE06 are single points on the r²SCAN+rVV10 structures and lattice, and of those only rev-vdW-DF2 has dispersion. The cell keeps the untreated lattice, so a modified layer can be strained. Energies have no zero-point, thermal or spin–orbit terms, and none is a barrier. Each slab's energy had a search for lower electronic states, spin-polarised ones included (a lighter one in HSE06). Each gas is the lowest of a few shapes, in each functional's own lowest spin, which needn't be the measured ground state.", "starting_surface": "Ti₃₆O₇₂, over 128.3 Å². The slab was cut from the bulk crystal, with 4 trilayers, of which the lowest 2 are held. Its back is bare and relaxed. This slab is the plain cut, which leaves out any reconstruction of the real clean face. An adsorbate can open its strained Ti–O–Ti bridges. All that, and any count in its name, describes the surface as it was first made. A further search with nothing added, on learned potentials and then in DFT, found a rearranged form, which is the start here. Its energy against the first, in eV a cell, is -0.79 in r²SCAN+rVV10, -2.06 in RPBE and -0.95 in rev-vdW-DF2. Back bonds broken: 8 Ti–O. New ones: 3 Ti–O. Atoms other than H, N, O, S and halogens that lie over 1.2 Å from the first places that they best match: 2 Ti (up to 2.6 Å). Its top, from which heights count, lies 1.7 Å above the first form's. A real surface needn't have this form.", "search": "Basin hopping with short anneals, on the learned potentials PET-MAD-XS and PET-MAD-S (1.6), which have no spin, tried 5,192 structures, with the added atoms on the surface, in its bonds and beneath it. The lowest from a search that began on the surface as it was first made was a start and a candidate too. The lowest structures with other added elements were also tried here, first on a learned potential. The surface's own atoms could move, but none was added or lost beyond the exchange, which fixes only the net composition. A structure didn't count if a molecule had come off, if two like added atoms had bonded, if one lay among the held atoms, or if it stood over 6 Å above the starting top. DFT calculated 13 of them and relaxed 9, with PET-MAD-S choosing the optimiser's steps. The lowest in this cell needn't be the real surface's form, nor one that it can reach.", "known_errors": "This surface's values haven't been checked against measurements. On elemental metals, r²SCAN+rVV10 overbound 14 measured adatoms by a mean 12% of their bonds (0.41 eV), and RPBE erred by 5%. Against nine measured enthalpies of reactions among main-group gases, the bare electronic energies were off by a mean 2% (0.16 eV) in r²SCAN+rVV10, 8% in RPBE, 5% in rev-vdW-DF2 and 2% in HSE06. Against four of tungsten's fluorides, which also lack spin–orbit coupling, r²SCAN+rVV10 overbound by a mean 7% (0.9 eV). Removal energies haven't been checked against measurements, and aren't etch rates. They can jump by several eV between coverages, with how well the hole heals. Of about 1,600 whose remaining atoms another calculation also reached, a fifth were over 10% lower with the rest in its lowest known form. RPBE's removal energies can be far below the others'. In one test each on Si, TiN and HfO₂, relaxing the slabs in RPBE at its own volume raised them by 1, 5 and 19% (up to 0.65 eV), which closed under a fifth of that difference. A second search, twice as hard and from another seed, ended over 0.05 eV a cell above or below the first in 3 of 78 plain overlayers, and in 33 of 76 rebuilt layers. Those 33 differed by a median 3% of the mean reaction energy (0.04 eV), and four by over 10%. On the same structures and one k-point, VASP differed from our DFT code by a mean 0.7% in both 173 reaction energies (0.01 eV) and 100 removal energies (0.03 eV). Lower structures can still have been missed. A rebuilt layer's shift of levels depends on the structure that its search ended in, which all the methods share. In 76 such layers a second search moved it by a mean 22% (0.24 eV) in r²SCAN+rVV10, and by up to 2 eV, with a change of sign. It moved 78 plain overlayers' shifts by a mean 4%, and seven of those by 0.05 to 0.5 eV.", "lowest_structure_in_r²SCAN+rVV10": "Back bonds broken in the cell, besides those of the atoms that were exchanged: 1. Added atoms that lie beneath a neighbour: 0. Atoms other than H, N, O, S and halogens that lie over 1.2 Å from the starting places that they best match: 1 Ti (up to 2.3 Å). New bonds among the surface's own atoms: 5 Ti–O.", "reaction_energies_eV (negative is downhill)": [{"reaction": "O(surface) + 2 HCl(g) → 2 Cl(surface) + H₂O(g)", "mean_from_the_starting_surface": {"r²SCAN+rVV10": -2.85, "rev-vdW-DF2": -2.33}, "methods_on_its_sign": "they agree"}, {"reaction": "O(surface) + Cl₂(g) → 2 Cl(surface) + 1/2 O₂(g)", "mean_from_the_starting_surface": {"r²SCAN+rVV10": -2.29, "rev-vdW-DF2": -1.63}, "methods_on_its_sign": "they agree"}], "the_modified_layer": {"about": "All in r²SCAN+rVV10, as means over each group. For the surface's own atoms, two numbers are the values before and after the modification. Bonds are judged by distance. A back bond joins two of the starting surface's atoms, other than H and terminal groups, and counts as broken once it's 25% longer or another atom has gone into it. ICOHP (more negative for a stronger covalent bond, and not a bond energy) and the bond order ICOBI come from our DFT code's own, still provisional projection, and compare only between bonds of the same elements. Bader's charges are left out where their basins are in doubt. Löwdin's depend on the projection, and show only trends.", "added_atoms": [{"atoms": "1 Cl, bonded to 2 Ti", "height_over_those_Å": 1.24, "Bader_charge_e": -0.67, "Löwdin_charge_e": -0.4, "Cl–Ti": {"length_Å": 2.522, "range_Å": [2.46, 2.59], "ICOHP_eV": -2.53, "ICOBI": 0.44}}, {"atoms": "1 Cl, bonded to 1 Ti", "height_over_those_Å": 1.65, "Bader_charge_e": -0.55, "Löwdin_charge_e": -0.3, "Cl–Ti": {"length_Å": 2.213, "ICOHP_eV": -4.83, "ICOBI": 1.01}}], "lowest_and_highest_added_atom_over_the_starting_top_Å": [-1.06, -0.54], "mean_distance_to_the_nearest_like_added_atom_Å": {"Cl": 3.94}, "the_surface's_atoms": [{"atoms": "3 Ti, bonded to 1 Cl of the added atoms", "rise_Å": -0.19, "Bader_charge_e": [2.29, 2.27], "change_of_Löwdin_charge_e": -0.07, "back_bonds_an_atom": {"before": 4.7, "kept": 4.0, "broken": 0.3, "lost_in_the_exchange": 0.3}, "kept_back_bonds": {"to": "O", "length_Å": [1.907, 1.886], "ICOHP_eV": [-5.02, -5.02], "ICOBI": [0.816, 0.798]}}], "broken_back_bonds_in_the_cell": 1}, "levels_eV": {"about": "The edges are the highest filled and lowest empty levels on the mesh, from the vacuum over the top face. The whole slab's are often states of its untreated back, so the upper half's take only levels with a third or more of their weight above about the starting slab's middle, and can jump by 1 eV or more as a level crosses that share. They are a thin slab's, which may be surface states, and aren't the bulk's ionisation energy or electron affinity.", "edges": {"r²SCAN+rVV10": {"before": {"whole_slab": [-7.1, -4.71], "upper_half": [-7.31, -4.43]}, "after": {"whole_slab": [-7.63, -5.25], "upper_half": [-8.0, -5.25]}}, "HSE06": {"before": {"whole_slab": [-7.83, -4.29], "upper_half": [-8.03, -4.0]}, "after": {"whole_slab": [-8.36, -4.84], "upper_half": [-8.73, -4.84]}}}, "rise_of_the_vacuum_level_over_the_held_atoms'_potential": {"r²SCAN+rVV10": 0.53, "RPBE": 0.53, "rev-vdW-DF2": 0.5, "HSE06": 0.54}}, "other_structures": {"others_that_r²SCAN+rVV10_relaxed_to_within_0.01_to_0.2_eV_a_cell": 1, "some_with_other_sites_or_bonds (which needn't be the next lowest)": [{"r²SCAN+rVV10_energy_above_this_one_eV_a_cell": 0.24, "added_atoms": "2 Cl bonded to 1 Ti. Broken bonds of the surface's own: 0."}]}, "structure": {"about": "Relaxed in r²SCAN+rVV10, in Cartesian Å, and without its 81 deepest atoms.", "cell": [[11.325, 0.0, 0.0], [0.0, 11.325, 0.0], [0.0, 0.0, 28.0]], "added": ["Cl 11.27 3.01 11.31", "Cl 3.79 3.67 10.78"], "others": ["O 8.12 6.13 11.27", "O 7.73 8.66 10.99", "O 10.87 8.14 10.91", "Ti 9.14 7.52 10.58", "O 7.58 0.18 10.30", "O 11.22 11.16 10.24", "O 7.63 3.54 10.21", "O 3.74 11.19 10.16", "O 3.82 7.64 10.12", "Ti 7.55 5.29 9.76", "Ti 11.30 9.43 9.70", "Ti 7.49 9.83 9.68", "Ti 11.30 1.54 9.66", "Ti 3.75 1.53 9.57", "Ti 7.55 1.86 9.53", "Ti 3.76 5.92 9.51", "Ti 3.76 9.37 9.51", "O 5.75 5.68 9.35", "O 1.83 9.34 9.27", "O 1.87 1.74 9.27", "O 5.67 9.50 9.23", "O 1.99 5.65 9.23", "O 5.63 1.80 9.23", "O 9.37 9.20 9.21", "O 9.46 1.77 9.19", "O 9.15 6.35 9.12"]}, "run_times": ["r²SCAN+rVV10 relaxation of the starting surface in our DFT code, with other functionals' single points, 2 runs (108 atoms): 575 to 1,186 s each on 16 vCPUs (AMD EPYC, AMD EPYC 9755).", "r²SCAN+rVV10 relaxations of a gas in our DFT code, with other functionals' single points, 4 runs (2 to 3 atoms): 93 to 800 s each on 8 vCPUs (AMD EPYC).", "relaxations with the treatment undone, on the learned potential PET-MAD-S (1.6): 127 s on 16 vCPUs (Intel Xeon 6975P-C).", "HSE06 single points in our DFT code, from r²SCAN+rVV10's states, 2 runs (108 to 109 atoms): 47 to 75 s each on one H100.", "basin hopping on the learned potentials PET-MAD-XS and PET-MAD-S (1.6), 2 runs (109 atoms): 1,096 to 1,191 s each on 16 vCPUs (AMD EPYC).", "r²SCAN+rVV10 relaxations of a coverage's candidates in our DFT code, with other functionals' single points (109 atoms): 4,175 s on 16 vCPUs (Intel Xeon Platinum 8488C).", "relaxations with a learned potential, and not DFT, 5 runs (109 atoms): 2 s each on one shared H100.", "a look for atoms to remove, on the learned potential PET-MAD-S (1.6): 1 s on 16 vCPUs (AMD EPYC 9755)."]}